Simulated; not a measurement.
{"formula": "Co", "space_group": "Fm-3m", "property": "magnetic ground state among collinear orders", "method": {"name": "r²SCAN", "program": "dft", "known_error": "On metals of V to Ni other than oxides and halides in our tests, it told rightly whether a magnet has a net moment or is an antiferromagnet in 82 of 96, made strong magnets' net moments 14% too large on average, and gave moments to 13 of 22 that have no magnetic order."}, "notes": ["The moments are spins alone, and a site's is that within a sphere whose radius is about 0.4 of its atom's shortest bond.", "Moments that are too large can reverse the polarisation's sign, as they do in iron.", "A real form can lie above another if it is made at high pressure or temperature. DFT can also misrank two forms, as r²SCAN puts rutile above anatase, and hcp Co above bcc.", "In our tests r²SCAN made most magnetic metals' net moments too large, a few by over half. A weak moment can be several times too large, and even a large one may not be real."], "caution": "Some of these results are doubtful; see the notes after them.", "structure": {"cell": {"a": 3.513}, "sites": [["Co", "4a", 0, 0, 0]], "relaxed_in": "r²SCAN", "starting_structure": "a measured one from the Crystallography Open Database"}, "values": {"magnetic_order": "ferromagnetic", "kind_of_order_is_decided_in_this_method": true, "net_moment_μB_per_formula_unit": 1.84, "magnetisation_T": 1.98, "site_moments_μB": {"Co": 1.95}, "spin_polarisation_at_fermi_level_percent": -59, "list_of_orders": [{"order": "parallel spins", "energy_meV_per_magnetic_atom": 0}, {"order": "spins opposed in 1/4 of the Co–Co pairs at 2.48 Å and half at 3.51 Å", "energy_meV_per_magnetic_atom": 191}, {"order": "spins opposed in 1/3 of the Co–Co pairs at 2.48 Å and 1/3 at 3.51 Å", "energy_meV_per_magnetic_atom": 234}, {"order": "spins opposed in half of the Co–Co pairs at 2.48 Å and all at 3.51 Å", "energy_meV_per_magnetic_atom": 323}]}, "measured": ["The measured magnetic order is ferromagnetic, at 667 K and above, from the spontaneous magnetisation, on a polycrystal (Myers and Sucksmith, 1951).", "The measured net moment is 1.75 μB per formula unit, extrapolated to 0 K, by extrapolation from cubic alloys (Meyer and Taglang, Comptes Rendus Hebdomadaires des Séances de l'Académie des Sciences, 1950).", "A real order can be non-collinear, or repeat over a longer distance than any of the few arrangements that are calculated.", "A measured moment includes the orbital part, which a calculation without spin–orbit coupling leaves out.", "Measured on Co (cubic close-packed (fcc), nanocrystalline, Fm-3m): ordered moment 1.8 μB (film, 21.6 nm, for Co, 300 K, SQUID magnetometry).", "Measured: saturation magnetisation 1.759 T (γ).", "Measured: saturation moment per atom 1.7 μB (close-packed cubic)."], "ground_state": {"method": "r²SCAN", "program": "dft", "energy_above_hull_meV_per_atom": 6}, "notes_on_the_results": {"notes": ["By their coarse meshes of k-points, the list's energies can be several meV off.", "The polarisation is averaged over about 0.1 eV, and is negative since it favours the minority spin.", "The crystal lies 6 meV per atom above another structure of this formula, one from the Materials Project in space group Im-3m.", "This is the lowest state found from seven collinear starts. The list's distances and energies, per Co, are from rougher runs with fewer k-points, on the structure relaxed from parallel spins. With the two compared states relaxed and with the full k-points, the best other state of short period lies 267 meV per Co higher. An order that turns over less often, as with two layers up and two down, lies closer to parallel spins, at +159 meV per Co with the full k-points, but isn't counted as the best other state. The list leaves out further states, from +370 up."]}}